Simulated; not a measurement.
{"formula": "CaMn2O4", "space_group": "Pbcm", "property": "sound speeds, the Debye temperature, and rough estimates of the thermal conductivity", "method": {"name": "Christoffel's equation for sound, starting from the crystal as relaxed in revPBE", "program": "dft", "run_in": "revPBE", "by_quantity": ["Debye temperature, longitudinal speed of sound, transverse speed of sound: revPBE, from the elastic constants"], "in_general": "The elastic constants, from strained cells in the ground state's own method, give the speeds and the Debye temperature. Cahill's model gives the conductivity of a glass, and Slack's formula a rough one for the crystal, with no scattering calculated and the anharmonicity guessed from Poisson's ratio. In our test on 51 measured crystals, with r²SCAN's elastic constants, Slack's was typically off by a factor of 2.6, either way. The ground state's own program gives the stresses. Our own scripts fit the elastic constants to them, and apply the published formulas."}, "structure": {"cell": {"a": 3.304, "b": 10.221, "c": 9.755}, "sites": [["Ca", "4d", 0.1376, 0.1502, 0.25], ["Mn", "8e", 0.3383, 0.6152, 0.5673], ["O", "4c", 0.0315, 0.25, 0], ["O", "4d", 0.3456, 0.8173, 0.25], ["O", "8e", 0.3405, 0.5347, 0.1085]], "relaxed_in": "revPBE", "starting_structure": "a measured one from the Crystallography Open Database"}, "values": {"longitudinal_sound_speed_of_a_polycrystal_in_km/s": 5.41, "shear_sound_speed_of_a_polycrystal_in_km/s": 3.41, "Debye_mean_of_the_sound_speeds_in_km/s": 3.62, "highest_sound_speed_in_any_direction_in_km/s": 7.77, "lowest_sound_speed_in_any_direction_in_km/s": 2.55, "acoustic_impedance_of_a_polycrystal_in_MRayl": 23.3, "Debye_temperature_from_the_elastic_constants_in_K": 474, "least_lattice_thermal_conductivity_at_300_K_by_Cahill's_model_in_W/(m_K)": 1.14, "lattice_thermal_conductivity_at_300_K_by_Slack's_formula_in_W/(m_K)": 6.3}, "notes_on_the_results": {"notes": ["Sound, from the elastic constants by the DFT code's revPBE: in a polycrystal 5.41 km/s lengthwise and 3.41 in shear, from a bulk modulus of 59.6 GPa, a shear modulus of 50.0 GPa and a density of 4.31 g/cm³. Its acoustic impedance is 23.3 MRayl.", "The three waves' speeds in km/s are 4.58, 3.10 and 2.55 along a; 5.14, 4.23 and 2.55 along b; 7.77, 4.23 and 3.10 along c. Over all directions they range from 2.55 to 7.77.", "Debye temperature: 474 K, from a mean speed of 3.62 km/s, which is over the single crystal's directions and weights the slowest waves most.", "Cahill's model gives 1.14 W/(m K) at 300 K for the conductivity that its lattice would have as a glass, which is roughly the least that it could have.", "Slack's formula gives 6.3 W/(m K) at 300 K, for 28 atoms in the primitive cell and a Grüneisen parameter of 1.19, which is only guessed from Poisson's ratio, 0.17. No scattering of phonons was calculated."]}, "run_times": {"this_calculation": ["revPBE relaxation in a fixed cell for the elastic constants, 7 runs (56 atoms, 45 k-points, spin-polarised): from 39 s (2 steps) to 2.2 min (5 steps) on 16 vCPUs, summing to 10 min."]}}